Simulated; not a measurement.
{"formula": "LuCuO2", "space_group": "R-3m", "property": "Seebeck coefficient against doping and temperature", "of": {"carriers": "electrons"}, "method": {"name": "Boltzmann equation at a constant relaxation time, on HSE06's bands with spin–orbit coupling, as our own script fitted them to its levels and r²SCAN's", "program": "The DFT code and BoltzTraP2 26.3.1", "known_error": "In our only tests with gaps over 1 eV in r²SCAN, on three oxides and TiCoSb, whose gaps reach 2.2 eV, it fell short of all 14 measured coefficients, typically by a third."}, "notes": ["BoltzTraP2 interpolated the bands from 410 k-points that symmetry leaves distinct, and misses further points near the edges by about 1 meV.", "Each mass is that of one parabolic band with as many electrons and the same conductivity or Seebeck coefficient.", "The values without an axis are for grains of all orientations side by side.", "While one sign of carrier conducts, the coefficient depends on how the relaxation time changes with energy, and not on its length. The second set of values has scattering in proportion to the density of states, which in doped crystals missed measurements by more, nearly always falling short, and sometimes had the wrong sign.", "Doping only moves the Fermi level in the static crystal's bands, which is crude at 10²¹ per cm³. Phonon drag and polarons are left out, and whether the crystal can be so doped or so heated isn't calculated.", "The remaining notes are on the crystal's structure and ground state.", "r²SCAN binds monovalent Cu in oxides too weakly against divalent Cu and the metal, by about 0.1 eV for each Cu atom in our test against measurement. So it makes Cu₂O unstable against CuO and Cu, though the real one is stable.", "r²SCAN puts Cu's and Ag's filled d levels too high, so such a compound's gap is typically 0.8 to 1.5 eV too narrow, and can close."], "caution": "Some of these results are doubtful; see the notes after them.", "values": {"net_doping_per_cm3": [1e+18, 1e+19, 1e+20, 1e+21], "seebeck_coefficient_microvolt_per_K": {"300 K": [-489, -300, -160, -57], "600 K": [-638, -442, -258, -108], "900 K": [-710, -512, -319, -148]}, "seebeck_coefficient_with_scattering_by_density_of_states_microvolt_per_K": {"300 K": [-391, -200, -57, -28], "600 K": [-515, -319, -147, -53], "900 K": [-597, -400, -214, -78]}, "seebeck_coefficient_by_axis_microvolt_per_K": {"a": {"300 K": [-499, -310, -170, -58], "600 K": [-648, -451, -265, -108], "900 K": [-715, -517, -323, -149]}, "c": {"300 K": [-477, -287, -146, -57], "600 K": [-624, -428, -247, -107], "900 K": [-702, -505, -313, -148]}}, "conductivity_over_relaxation_time_1e18_per_ohm_m_s": {"300 K": [0.041, 0.41, 4.0, 36], "600 K": [0.039, 0.39, 3.8, 35], "900 K": [0.036, 0.36, 3.5, 32]}, "conductivity_over_relaxation_time_by_axis_1e18_per_ohm_m_s": {"a": {"300 K": [0.034, 0.34, 3.6, 35], "600 K": [0.035, 0.35, 3.5, 33], "900 K": [0.034, 0.34, 3.3, 31]}, "c": {"300 K": [0.055, 0.54, 4.9, 38], "600 K": [0.046, 0.46, 4.4, 37], "900 K": [0.04, 0.4, 3.9, 35]}}, "fermi_level_above_the_conduction_band_bottom_eV": {"300 K": [-0.07, -0.01, 0.08, 0.24], "600 K": [-0.22, -0.1, 0.03, 0.23], "900 K": [-0.4, -0.22, -0.04, 0.2]}, "conductivity_mass_in_electron_masses": {"300 K": [0.69, 0.69, 0.7, 0.78], "600 K": [0.73, 0.73, 0.74, 0.81], "900 K": [0.79, 0.79, 0.8, 0.87]}, "seebeck_mass_in_electron_masses": {"300 K": [0.97, 1.0, 1.5, 1.9], "600 K": [1.5, 1.6, 1.7, 2.0], "900 K": [1.8, 1.8, 1.8, 2.0]}, "highest_power_factor_over_relaxation_time_1e10_W_per_m_K2_s": {"300 K": 14, "600 K": 41, "900 K": 71}, "doping_at_that_power_factor_per_cm3": {"300 K": 4e+20, "600 K": 7e+20, "900 K": 1e+21}, "seebeck_coefficient_at_that_power_factor_microvolt_per_K": {"300 K": -98, "600 K": -125, "900 K": -148}, "with_a_coefficient_of_at_least_100_microvolt_per_K": {"highest_power_factor_over_relaxation_time_1e10_W_per_m_K2_s": {"300 K": 14}, "doping_at_that_power_factor_per_cm3": {"300 K": 4e+20}, "seebeck_coefficient_at_that_power_factor_microvolt_per_K": {"300 K": -100}}, "gap_of_these_bands_eV": 3.9}, "structure": {"cell": {"a": 3.427, "c": 17.074}, "sites": [["Lu", "3a", 0, 0, 0], ["Cu", "3b", 0, 0, 0.5], ["O", "6c", 0, 0, 0.3937]], "relaxed_in": "r²SCAN", "starting_structure": "a calculated one, made by putting other elements into a structure from the Materials Project or the Crystallography Open Database and relaxing it with the learned potential PET-OMat"}, "ground_state": {"method": "r²SCAN", "program": "dft", "energy_above_hull_meV_per_atom": 31, "magnetic_order": "none"}, "notes_on_the_results": {"notes": ["The bands are r²SCAN's, corrected by a fit to HSE06's own levels at 64 k-points. Near the edges the fit misses a point that is left out of it by about 6 meV, on average.", "The bands have a gap of 3.90 eV, against a gap of 2.72 eV in r²SCAN with spin–orbit coupling.", "Within 0.3 eV of their bottom, the conduction bands have minima at Γ (one valley) and at the zone-boundary point k = (0.5, 0, 0.5) (3 valleys, 0.09 eV higher). Here k is in the reciprocal axes of the conventional cell. Valleys with a barrier of under 15 meV between them count as one.", "The highest power factor is sought among the dopings of 10¹⁷ to 10²¹ per cm³ that give the coefficient the carriers' own sign, and leave the Fermi level within 0.5 eV of the gap. At 900 K it is still rising at one of those limits. At 300 K its coefficient is under 100 μV/K in size, so the carriers' own conduction of heat would leave a poor thermoelectric."]}, "run_times": {"this_property": ["r²SCAN+SOC single point with band energies, 7 runs (4 atoms, 196 k-points): from 9 s (bands at 12 k-points) to 22 s (bands at 120 k-points) on 4 vCPUs (AMD EPYC), summing to 1.9 min.", "Gaussian-process model of a hybrid's correction to the bands, 3 runs: 1 to 2 s each on 4 vCPUs (AMD EPYC), summing to 5 s.", "HSE06+SOC single point with band energies, 2 runs (4 atoms, 108 k-points, light settings): 27 s (bands at 20 k-points) and 37 s (bands at 28 k-points) on 16 vCPUs (AMD EPYC).", "BoltzTraP2, band interpolation and Boltzmann transport (4 atoms, 4 bands, 410 irreducible k-points): 12 s on 4 vCPUs (AMD EPYC).", "BoltzTraP2, band interpolation and search for valleys (4 atoms, 4 bands, 410 irreducible k-points): 7 s on 4 vCPUs (AMD EPYC).", "Together these used 26 vCPU-minutes."]}}